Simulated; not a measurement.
{"formula": "ScMg2Pt2", "space_group": "Pmmn", "property": "plasma frequency and Fermi velocity", "method": {"name": "r²SCAN", "program": "The DFT code and BoltzTraP2 26.3.1", "known_error": "In our tests on 28 metals, its plasma frequencies missed the measured ones by 13% in the median and were mostly too high, most of all in the magnets Fe and FeSn, at 1.7 and 2.6 times the measured."}, "notes": ["BoltzTraP2 interpolated the bands from 480 irreducible k-points. The sums over the Fermi surface are at 300 K, without spin–orbit coupling. The plasma frequency is Drude's, unscreened. All electrons are taken to have one mean free path λ, which isn't calculated. Correlations that make electrons heavier are left out."], "values": {"plasma_frequency_eV": 4.52, "rms_fermi_velocity_1e5_m_per_s": 5.89, "resistivity_times_mean_free_path_1e-16_ohm_m2": 15.1, "lowest_plasma_frequency_eV": 3.75, "highest_plasma_frequency_eV": 5.12, "resistivity_times_mean_free_path_along_best_axis_1e-16_ohm_m2": 12.5, "resistivity_times_mean_free_path_along_worst_axis_1e-16_ohm_m2": 19.7}, "structure": {"origin_choice": 2, "cell": {"a": 4.475, "b": 4.485, "c": 9.563}, "sites": [["Sc", "2a", 0.25, 0.25, 0.1712], ["Mg", "2a", 0.25, 0.25, 0.5079], ["Mg", "2a", 0.25, 0.25, 0.8281], ["Pt", "2b", 0.25, 0.75, 0.0068], ["Pt", "2b", 0.25, 0.75, 0.6651]], "relaxed_in": "r²SCAN", "starting_structure": "a calculated one from the Alexandria database"}, "ground_state": {"method": "r²SCAN", "program": "dft", "energy_above_hull_meV_per_atom": 77, "magnetic_order": "none"}, "notes_on_the_results": {"notes": ["The plasma frequency is 5.12 eV along b, 4.59 along a and 3.75 along c, with a root mean square of 4.52. On their own k-mesh, these sums have 0.43 states per eV and atom at the Fermi level.", "The resistivity times λ is 12.5 × 10⁻¹⁶ Ω m² along b, 14.6 along a and 19.7 along c, with a harmonic mean of 15.1."]}, "run_times": {"this_property": ["r²SCAN single point with band energies, 5 runs (10 atoms, 216 k-points): from 8 s (bands at 82 k-points) to 21 s (bands at 320 k-points) on 16 vCPUs (AMD EPYC), summing to 74 s.", "BoltzTraP2, band interpolation and Boltzmann transport, 3 runs (10 atoms, 8 bands): from 5 s (82 irreducible k-points) to 7 s (480 irreducible k-points) on 4 vCPUs (AMD EPYC), summing to 17 s.", "Together these used 21 vCPU-minutes."]}}